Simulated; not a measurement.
{"film": "amorphous In–Ga oxide (In:Ga = 3:1)", "defect": "one H in an oxygen vacancy", "method": "Plane-wave PAW DFT in VASP 6.6.1, with the potentials In_d, Ga_d_GW, Zn, O and H, at 450 eV, in a periodic amorphous cell of about 72 metal atoms, made self-consistent at the one k-point (¼, ¼, ¼). Each run begins with a rough one in PBEsol, which in a charged cell gives a BRMIX warning, as it starts from neutral atoms. Every run is a single point at a structure that r²SCAN relaxed in our DFT code, in a cell that a learned potential had quenched. A defect's structure is a minimum from a search about one site. It needn't be the lowest there, nor its charge the stable one. The cell has one defect for about 100 O, and a uniform background cancels any charge. Its O are matched to the perfect film's by the least movement, which also names any vacant site, and a distance from the defect is from the nearest of that site and its H. r²SCAN and LAK are meta-GGAs, and HSE06 is a screened hybrid. A shift is a core electron's binding energy, as XPS sees it, less its element's mean in the perfect cell. An initial-state shift has no hole, and is that of the depth of r²SCAN's 1s level, for the metals too. A shift with the hole comes from the cost in total energy of taking an electron from one atom's O 1s, In 3d, Ga 2p or Zn 2p shell and out of the cell, while the valence electrons relax, without spin, and the atoms and the other core electrons are held. That cost less the 1s level's depth is set against its mean over eight O, or two atoms of that metal, drawn at random from the perfect cell, and the difference is added to the initial-state shift. A defect's cell is aligned with the perfect one on the levels of the half of the atoms that lie furthest from the defect. The atoms described are any hydroxyl's O, the nearest metal to any H on metal and, where electrons are trapped, the nearby metal or pair of metals whose spheres gain most s electrons in r²SCAN. Beside an H, those must also match the metals that hold the electrons in our DFT code. If that leaves no O or no metal, the most changed one is added, which is that within 4 Å whose 1s level the defect moves most, up or down. In, Ga and Zn count as bonded to O within 2.65, 2.35 and 2.5 Å, and to H within 2.45, 2.2 and 2.25, and H to O within 1.3.", "film's_making": "The film is modelled by 8 cubic, periodic and stoichiometric cells of 180 atoms, with no surface and no hydrogen of their own. A learned potential cooled each from a melt, at 10 K/ps from 1,900 to 700 K, at no pressure. r²SCAN relaxed the cells to zero pressure, though a cube keeps a shear stress of about 1 GPa, and aged them: it put a vacancy (neutral, and +2) or a proton at each O, or a hydride beside each metal atom, relaxed, undid that and relaxed again, and kept any form that was over 0.04 eV lower with no O–O or metal–metal bond. A wider search can still find lower ones. A sputtered or ALD film isn't made so, and its structure may differ.", "known_errors": "An initial-state shift can have the wrong sign beside a defect: in our first 450 or so defects, r²SCAN's hole added 0.4 to 1.0 eV at a hydroxyl, and took 0.3 to 1.0 eV from a metal with trapped electrons, 0.2 ± 0.1 from a hydride's metal and 0.1 ± 0.2 from an O beside a vacancy. Beside a charged defect that was alone, with no free carriers, the shifts would be roughly 0.2 eV higher for each positive charge and lower for each negative one, which can be 100% of them, and that isn't added. The few drawn atoms leave the zero of the shifts with a hole unsure by about 0.04 eV, or 8% of a shift of 0.5 eV. In five defects' cells, a cutoff of 600 eV or four k-points moved r²SCAN's shifts by at most 0.01 eV, or 2% of their mean size. Between gases, such shifts were within about 5% of those of PySCF with all electrons, though each metal had only two or three gases. No larger cell was tried, and no second code has repeated a film.", "lab_check": "Against hydroxyls' measured O 1s shifts in eight crystalline hydroxides and oxyhydroxides, r²SCAN's were 14% (0.16 eV) off on average, mostly too small, which passes our bar of 25%. LAK's and HSE06's were 12% off. In amorphous InGaZnO₄, ZnGa₂O₄ and ZnAl₂O₄, seven separations of O 1s from a metal's line, less the same in that metal's own oxide, were 92% (0.23 eV) off in r²SCAN, which misses that bar, though the sources themselves scatter by 0.1 to 0.3 eV. The shifts of metal–metal bonds in GaSe and InSe had the right sign and were 33% too small, but are too few for a test. No shift at a vacancy or a hydride was checked.", "series": "XPS shifts: single H atoms in oxygen vacancies in amorphous In–Ga oxide (In:Ga = 3:1)", "cell": {"name": "cell 6, site 169", "atoms_with_no_defect": "In54 Ga18 O108", "side_Å": 13.28, "film's_density_g/cm³": 6.51}, "charge": "−1", "hydrogen_is": "H on metal", "metals_about_the_vacant_site_in_the_perfect_film": "In3", "atoms_within_4_Å_of_the_defect_or_described_below,_by_their_numbers_in_this_cell,_xyz_in_Å": "the vacant site: 1.18 -2.33 -0.07; H 179: 0.00 0.00 0.00; In 1: 0.89 -1.38 1.12; In 40: -1.61 0.79 1.07; In 15: 3.33 -2.64 0.04; In 13: 0.32 1.46 -1.75; O 90: -1.24 2.01 -0.58; O 155: -1.11 -1.15 1.89; In 7: -0.32 -4.12 -1.04; O 126: 2.10 0.46 1.49; O 111: -0.37 -0.30 -2.63; O 177: 3.07 -2.58 -2.06; In 12: 1.43 -1.44 -2.76; O 131: 2.74 -4.60 0.93; Ga 54: 1.21 -4.43 2.01; O 146: 2.23 0.41 -1.97; O 174: 1.76 2.42 -0.31; O 141: -0.32 -4.72 0.99; Ga 65: 2.90 0.85 -0.23; O 134: 1.31 -2.88 3.00; O 78: 1.53 -5.07 -1.53; O 125: -0.37 2.34 2.08; O 167: -0.08 -3.04 -2.89; Ga 64: 1.45 2.11 2.07; O 175: 4.05 -0.62 -0.06; O 161: -2.14 -2.77 -0.68; In 24: -2.02 -1.57 -2.52; O 82: -3.56 0.46 0.36; O 137: 4.24 -2.44 2.07; Ga 56: 2.61 -5.97 -0.35", "about_this_form": ["A wider search in r²SCAN has since found a lower form at this site and charge.", "In r²SCAN this form's highest filled level lies over the conduction edge or within 0.3 eV of it, so in a larger cell the band may take its electrons.", "Its H is bonded as at charge +1, and metals nearby trap the two further electrons. Except in Ga-rich films with no In, such forms nearly always lie over their site's form at +1 in HSE06, even with the Fermi level at the conduction edge."], "atoms": [{"line": "O 1s of atom 126", "is": "the most changed O within 4 Å", "neighbours_(and_how_many_O_each_metal_has)": "Ga at 1.86 Å (4 O), Ga at 1.94 Å (5 O), In at 2.23 Å (3 O)", "from_the_defect_Å": 2.61, "in_the_perfect_film": "Ga at 1.87 Å (4 O), Ga at 1.97 Å (5 O), In at 2.09 Å (5 O)", "moved_from_there_Å": 0.33, "initial-state_shift_in_r²SCAN_eV": 0.13, "of_which_the_change_from_the_perfect_film_eV": -0.47, "shift_with_the_hole_eV": {"r²SCAN": 0.18, "LAK": 0.19, "HSE06": 0.15}}, {"line": "In 3d of atom 1", "is": "a metal with a share of the trapped electrons", "neighbours": "O at 2.15, 2.23 and 2.44 Å; H at 1.99 Å; nearest metal In at 2.95 Å", "from_the_defect_Å": 1.55, "in_the_perfect_film": "O at 2.05, 2.09, 2.10, 2.14 and 2.46 Å; nearest metal Ga at 3.23 Å", "moved_from_there_Å": 0.66, "s_electrons_gained_in_r²SCAN": 0.18, "initial-state_shift_in_r²SCAN_eV": 0.52, "of_which_the_change_from_the_perfect_film_eV": 0.14, "shift_with_the_hole_eV": {"r²SCAN": -0.15, "LAK": -0.15, "HSE06": -0.17}}, {"line": "In 3d of atom 15", "is": "a metal with a share of the trapped electrons", "neighbours": "O at 2.12, 2.14, 2.17, 2.23 and 2.24 Å; nearest metal In at 2.95 Å", "from_the_defect_Å": 2.17, "in_the_perfect_film": "O at 2.09, 2.15, 2.17, 2.19, 2.22 and 2.25 Å; nearest metal In at 3.16 Å", "moved_from_there_Å": 0.12, "s_electrons_gained_in_r²SCAN": 0.05, "initial-state_shift_in_r²SCAN_eV": -0.03, "of_which_the_change_from_the_perfect_film_eV": 0.29, "shift_with_the_hole_eV": {"r²SCAN": -0.4, "LAK": -0.44, "HSE06": -0.44}}], "other_atoms_within_4_Å": {"columns": "the atom (and its neighbours), its distance from the defect in Å, its initial-state shift in r²SCAN, and the change in that from the perfect film, in eV", "rows": ["In 40 (5 O and 1 H, was 5 O) 2.09 -0.19 -0.03", "In 13 (5 O and 1 H, was 5 O) 2.31 -0.12 -0.09", "O 90 (In3) 2.43 -0.70 -0.25", "O 155 (In3Ga, was In3) 2.47 0.08 -0.04", "In 7 (5 O, was 6 O) 2.52 0.57 0.40", "O 111 (In3) 2.67 -0.27 0.05", "O 177 (In3) 2.76 -0.07 0.22", "In 12 (5 O) 2.85 0.17 0.25", "O 131 (In2Ga2) 2.93 0.56 0.03", "Ga 54 (4 O) 2.95 0.03 -0.02", "O 146 (In3Ga) 3.00 0.02 0.13", "O 174 (InGa2) 3.00 -0.06 0.09", "O 141 (In2Ga) 3.01 0.30 0.20", "Ga 65 (5 O) 3.04 0.05 -0.03", "O 134 (In3Ga) 3.12 0.16 -0.44", "O 78 (In2Ga) 3.12 0.21 0.22", "O 125 (InGa2) 3.16 0.14 -0.09", "O 167 (In4) 3.17 0.33 0.27", "Ga 64 (4 O) 3.29 0.19 -0.12", "O 175 (In3Ga) 3.34 -0.06 -0.08", "O 161 (In4) 3.41 0.41 0.14", "In 24 (6 O) 3.60 0.20 0.15", "O 82 (In3) 3.61 -0.67 -0.04", "O 137 (In4) 3.74 -0.60 -0.06", "Ga 56 (4 O) 3.91 0.06 0.10"]}, "initial-state_shifts_in_r²SCAN_of_the_cell's_107_O": {"mean_change_from_the_perfect_film_of_the_17_within_4_Å_eV": -0.01, "greatest_eV": {"here": 0.91, "at_the_same_sites_in_the_perfect_film": 0.85}, "number_over_+0.8_eV": {"here": 2, "at_the_same_sites_in_the_perfect_film": 3}}, "rough_addition_to_the_shifts_beside_the_defect_if_it_were_alone,_with_no_background_or_free_carriers,_as_a_point_charge_in_the_film's_calculated_static_permittivity_eV": -0.17, "mean_seconds_for_one_hole_on_16_vCPUs,_with_the_last_two_starting_from_r²SCAN's_orbitals": {"the start in PBEsol": 259, "r²SCAN": 397, "LAK": 618, "HSE06": 2435}, "run_times": ["r²SCAN ground state, with core levels and field gradients, in VASP, 2 runs (180 atoms): 668 to 853 s each on 16 vCPUs (AMD EPYC).", "single points with a core hole in r²SCAN, then LAK, then HSE06, in VASP, 3 runs (180 atoms): 2,804 to 4,927 s each on 16 vCPUs (AMD EPYC, Intel Xeon).", "LAK ground state, with core levels and field gradients, in VASP (180 atoms): 901 s on 16 vCPUs (AMD EPYC).", "HSE06 ground state, with core levels and field gradients, in VASP (180 atoms): 3,128 s on 16 vCPUs (AMD EPYC)."]}